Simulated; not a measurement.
{"formula": "Na3AlBr6", "space_group": "Cmc2_1", "property": "effective masses", "method": {"name": "r²SCAN+rVV10 without spin–orbit coupling or phonons, as the bare bands' conductivity masses, averaged over each edge's carriers at 300 K", "program": "The DFT code and BoltzTraP2 26.3.1", "known_error": "We have no test on bands as narrow as its holes', whose masses depend strongly on the functional, and whose real carriers often hop as small polarons, while in our tests the electrons' masses of 12 semiconductors were 8% off HSE06's."}, "notes": ["A carrier's mass is the harmonic mean over directions.", "The distance to the next band is the least at one k-point, among the states within 0.1 eV of the edge.", "Values are capped at 50 mₑ. A heavier mass is only rough, and the interpolation's noise can make it far too light.", "Coordinates of k are in the reciprocal axes of the conventional cell.", "The remaining notes are on the crystal's structure and ground state.", "The gap of a halide in r²SCAN+rVV10 is typically 25 to 35% too narrow, by our tests."], "caution": "Some of these results are doubtful; see the notes after them.", "values": {"electron_mass_mₑ": 0.4, "electron_masses_by_direction_mₑ": {"along c": 0.37, "along a": 0.41, "along b": 0.43}, "electron_density_of_states_mass_mₑ": 0.39, "effective_density_of_conduction_states_at_300_K_per_cm3": 6.2e+18, "conduction_bottom_at": "Γ", "distance_to_the_next_conduction_band_eV": 1.01, "hole_mass_mₑ": 6.5, "hole_masses_by_direction_mₑ": {"along c": 2.4, "along b": 43, "along a": "over 50"}, "hole_density_of_states_mass_mₑ": 7.1, "effective_density_of_valence_states_at_300_K_per_cm3": 4.8e+20, "valence_top_at": "Γ", "distance_to_the_next_valence_band_eV": 0.05}, "structure": {"cell": {"a": 11.686, "b": 14.802, "c": 6.959}, "sites": [["Na", "4a", 0, 0.0556, 0], ["Na", "8b", 0.2095, 0.4066, 0.1287], ["Al", "4a", 0, 0.2993, 0.7339], ["Br", "4a", 0, 0.3049, 0.4038], ["Br", "4a", 0, 0.4424, 0.8749], ["Br", "8b", 0.1567, 0.2249, 0.8631], ["Br", "8b", 0.1696, 0.0517, 0.2945]], "relaxed_in": "r²SCAN+rVV10", "starting_structure": "a calculated one from the Alexandria database"}, "ground_state": {"method": "r²SCAN+rVV10", "program": "dft", "energy_above_hull_meV_per_atom": 74, "magnetic_order": "none"}, "notes_on_the_results": {"notes": ["Holes, whose edge lies at Γ: 2.38 mₑ along c, 42.7 along b and 68 along a, with a harmonic mean of 6.55. Their density-of-states mass, with all bands and valleys, is 7.11 mₑ. At the edge's own wavevector, the next band lies 0.12 eV lower. Among the states within 0.1 eV of the edge, that vertical distance falls to about 0.05 eV.", "With spin–orbit coupling the valence top is at a point near k = (0, 0.17, 0), so the holes' masses may differ from these.", "The remaining notes are on the crystal's structure and ground state.", "The crystal's relaxation moved far from the starting structure."]}, "run_times": {"this_property": ["r²SCAN+rVV10 single point with band energies, 6 runs (20 atoms, 16 k-points): from 14 s (bands at 24 k-points) to 67 s (bands at 320 k-points) on 16 vCPUs, summing to 3.8 min.", "BoltzTraP2, band interpolation and Boltzmann transport (20 atoms, 7 bands, 283 irreducible k-points): 6 s on 4 vCPUs (Intel Xeon).", "Together these used 61 vCPU-minutes."]}}